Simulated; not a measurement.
{"formula": "Fe2NiAu", "space_group": "P4/mmm", "property": "orbital make-up of the electronic states", "method": {"name": "r²SCAN, with Löwdin's projections of the states", "program": "our DFT code", "known_error": "In our tests on 61 crystals, our DFT code and VASP agreed within 0.05 eV on a centre and 1 point on a share nine times in ten, but another choice of orbitals often changes a share by 10 to 60% of itself, and typically moves a centre by 0.1 eV, or by 0.3 for an early metal's d and 0.7 for a metal's p."}, "notes": ["Our DFT code projects the states on free atoms' orbitals, made orthogonal by Löwdin's method, and our own script averages over energy, so counts and shares are approximate.", "A shell's centre is the mean energy of the middle 80% of its filled states, over all its element's atoms, and its marks are the means around their 10% and 90% points. Its count includes its share of the bonds, so a formally empty shell has one too.", "Energies are from the Fermi level, and states are counted down to −12 eV. A shell may have gaps between its marks, so its centre is a mean and needn't be a level. Weight in a distant band can pull a mark far out, and the centre too.", "Densities of states are of both spins, and are converged to about 5%, except beside narrow peaks and in dips. Those at the Fermi level are averaged over about 0.1 eV, so beside a steep edge they take in its tail.", "The rest of the states lies in shells that aren't named, such as most elements' outer s, or in no orbital, as between the atoms. Most metals' empty p shells aren't projected on, so their neighbours' counts and shares take in part of that weight.", "These states are calculated without spin–orbit coupling, which would split Au 5d.", "The remaining notes are on the crystal's structure and ground state.", "r²SCAN puts the magnetic metals Cr, Fe and Co too low in energy beside many of their compounds, so one that has been made can seem unstable, most of all where that element is among its competing phases.", "r²SCAN can give a metal moments that are too large, or that the real one lacks, and can choose the wrong order."], "values": {"filled_shells": {"Fe 3d": {"electrons_per_atom": 6.7, "centre_eV": -3.03, "lower_mark_eV": -5.3, "upper_mark_eV": -0.9}, "Ni 3d": {"electrons_per_atom": 8.8, "centre_eV": -2.22, "lower_mark_eV": -4.3, "upper_mark_eV": -1.2}, "Au 5d": {"electrons_per_atom": 9.6, "centre_eV": -5.8, "lower_mark_eV": -6.8, "upper_mark_eV": -3.1}}, "states_at_the_fermi_level_per_eV_per_atom": 0.43, "mean_states_per_eV_per_atom_in_ranges_from_the_fermi_level": {"−1.5 to 0 eV": 0.79, "−0.3 to 0 eV": 0.47, "0 to 0.3 eV": 0.45, "0 to 1.5 eV": 0.84}, "shares_at_the_fermi_level_percent": {"Fe 3d": 56, "Ni 3d": 17, "Au 5d": 4, "the rest": 23}, "states_at_the_fermi_level_per_eV_per_atom_of_its_element": {"Fe 3d": 0.47, "Ni 3d": 0.29, "Au 5d": 0.073}}, "structure": {"cell": {"a": 3.67, "c": 3.871}, "sites": [["Fe", "2e", 0, 0.5, 0.5], ["Ni", "1a", 0, 0, 0], ["Au", "1c", 0.5, 0.5, 0]], "relaxed_in": "r²SCAN", "starting_structure": "a calculated one from the Alexandria database"}, "ground_state": {"method": "r²SCAN", "program": "our DFT code", "energy_above_hull_meV_per_atom": 61, "magnetic_order": "ferromagnetic"}, "notes_on_the_results": {"notes": ["Within 1.5 eV of the Fermi level the density of states, per eV and atom and averaged over about 0.1 eV, is highest (1.53) at the lower end of that range. Within 1.5 eV of the Fermi level it is lowest (0.41) at +0.10 eV."]}, "run_times": {"this_property": ["Our DFT code, r²SCAN single point with density of states (4 atoms, 900 k-points, 5,508-point k-mesh for the density of states, spin-polarised): 50 s on 4 vCPUs (AMD EPYC)."]}}